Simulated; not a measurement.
{"formula": "Mg2RhIr", "space_group": "Fm-3m", "property": "relaxed structure and formation energy", "method": {"name": "r²SCAN", "program": "our DFT code", "known_error": "On alloys and other crystals with few anions or none in our tests, it missed measured formation enthalpies by 0.05 eV per atom and volumes by 1.5% on average. Its competing phases and elements may have used any of our builds. Put on one zero, their energies agreed within 0.13 meV per atom in nine of ten, but about one magnetic run in fifty ended in another state."}, "notes": ["A learned potential took the relaxation's first steps, and DFT finished it. No distortion of lower symmetry was looked for, except any that an order of spins or orbitals brings, so the crystal may be unstable against one.", "The values with spin–orbit coupling rest on a further run, with no atom moved. All the others leave it out. In our tests on six compounds, our DFT code and VASP differed by 0.01 eV per atom on average in the coupling's effect on the formation energy.", "The hull is built from a list of measured and predicted phases of these elements, in the same method. Most of those were relaxed by a learned potential and then loosely by DFT, which in a few left the potential's cell as it was.", "In our tests the cohesive energies of 22 transition metals missed by 0.4 eV per atom on average, and a compound carries its elements' errors in proportion.", "The states at the Fermi level are averaged over about 0.1 eV.", "The formation energy is relative to hcp Mg, fcc Rh and fcc Ir.", "Our list of phases has no other structure of this formula, so none was compared.", "The relaxed crystal is itself among the listed phases, one from the Materials Project."], "structure": {"cell": {"a": 6.182}, "sites": [["Mg", "8c", 0.25, 0.25, 0.25], ["Rh", "4a", 0, 0, 0], ["Ir", "4b", 0.5, 0.5, 0.5]], "relaxed_in": "r²SCAN", "before_relaxation": {"source": "a calculated one from the Alexandria database", "space_group": "Fm-3m", "cell": {"a": 6.241}, "sites": [["Mg", "8c", 0.25, 0.25, 0.25], ["Rh", "4a", 0, 0, 0], ["Ir", "4b", 0.5, 0.5, 0.5]]}}, "values": {"formation_energy_eV_per_atom": -0.381, "energy_above_hull_meV_per_atom": 52, "cohesive_energy_eV_per_atom": 4.38, "band_gap_eV": 0.0, "states_at_fermi_level_per_eV_per_atom": 0.56, "unenhanced_sommerfeld_coefficient_mJ_per_K2_per_mol_of_atoms": 1.31, "density_g_per_cm3": 9.67, "volume_Å3_per_atom": 14.76, "magnetic_order": "none", "formation_energy_with_spin_orbit_eV_per_atom": -0.368, "band_gap_with_spin_orbit_eV": 0.0, "states_at_fermi_level_with_spin_orbit_per_eV_per_atom": 0.64, "dimensions_of_bonding": 3, "is_polar": false, "nearest_neighbours_Å": {"Mg–Ir": 2.68, "Mg–Rh": 2.68}, "neighbours": {"Mg": "4 Rh at 2.68 Å, 4 Ir at 2.68 Å and 6 Mg at 3.09 Å", "Rh": "8 Mg at 2.68 Å and 6 Ir at 3.09 Å", "Ir": "8 Mg at 2.68 Å and 6 Rh at 3.09 Å"}, "lowest_mixture_of_other_formulas": [{"formula": "MgIr", "space_group": "Cmce", "share_of_atoms": 0.5, "formation_energy_eV_per_atom": -0.401, "structure_is_from": "the Materials Project"}, {"formula": "MgRh", "space_group": "Pm-3m", "share_of_atoms": 0.5, "formation_energy_eV_per_atom": -0.467, "structure_is_from": "the Materials Project"}], "energy_above_that_mixture_meV_per_atom": 52}, "notes_on_the_results": {"notes": ["No lower state came from starting with parallel or opposed spins."]}, "run_times": {"relaxation_and_ground_state": ["The learned potential PET-MAD, first guess at the structure, which DFT may not use (4 atoms): 12 s on 4 vCPUs (AMD EPYC).", "Our DFT code, r²SCAN single point, 7 runs: from 4 s (4 atoms, 6×6×6 k-mesh, spin-polarised) to 12 s (8 atoms, 256 k-points, spin-polarised, light settings) on 4 vCPUs (Intel Xeon), summing to 48 s.", "Our DFT code, r²SCAN relaxation, 2 runs (4 atoms, 4 steps): 9 s (9×9×9 k-mesh) and 11 s (15×15×15 k-mesh) on 4 vCPUs (Intel Xeon).", "Our DFT code, r²SCAN single point with band energies (4 atoms, 9×9×9 k-mesh, bands at 132 k-points): 7 s on 4 vCPUs (Intel Xeon).", "Our DFT code, r²SCAN single point with density of states (4 atoms, 13×13×13 k-mesh): 11 s on 4 vCPUs (Intel Xeon).", "Our DFT code, r²SCAN+SOC single point with density of states (4 atoms, 13×13×13 k-mesh): 15 s on 16 vCPUs (Intel Xeon).", "Together these used 11 vCPU-minutes."]}}